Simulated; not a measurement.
{"formula": "MgZrRhAl", "space_group": "F-43m", "property": "large polarons", "method": {"name": "r²SCAN, by Fröhlich's model and Feynman's solution of it, from the band masses, the Born charges and the vibrations at Γ", "program": "dft", "known_error": "In our tests on six simple semiconductors and halides, the electrons' coupling lay within 20% of the value that follows from measurements in five (listed by Devreese, arXiv:cond-mat/0004497) and was half of it in CuCl (whose measured phonon we took from memory), and holes, edges of d or f bands and compounds of Pb, Bi or Po weren't tested."}, "notes": ["Masses are in electron masses, at the polar phonons' energy from each band edge, and α is the Fröhlich coupling. The model leaves out short-range forces, which can trap a carrier whatever its α.", "The remaining notes are on the crystal's structure and ground state.", "In an intermetallic compound, boride, carbide or silicide of a transition metal, the gap in r²SCAN can be too wide as well as too narrow."], "caution": "Some of these results are doubtful; see the notes after them.", "values": {"electron_frohlich_coupling": 0.484, "electron_polaron_binding_meV": 14, "electron_polaron_mass_m_e": 0.92, "hole_frohlich_coupling": 0.516, "hole_polaron_binding_meV": 14, "hole_polaron_mass_m_e": 1.2, "mean_longitudinal_polar_phonon_meV": 28}, "structure": {"cell": {"a": 6.43}, "sites": [["Mg", "4a", 0, 0, 0], ["Zr", "4c", 0.25, 0.25, 0.25], ["Rh", "4b", 0.5, 0.5, 0.5], ["Al", "4d", 0.75, 0.75, 0.75]], "relaxed_in": "r²SCAN", "starting_structure": "a calculated one from the Open Quantum Materials Database"}, "ground_state": {"method": "r²SCAN", "program": "dft", "energy_above_hull_meV_per_atom": 53, "magnetic_order": "none"}, "notes_on_the_results": {"notes": ["ε∞ is 20.42 and ε₀ is 39.0, and 1/ε∞ − 1/ε₀, as a mean over directions, is 0.0233. The longitudinal polar modes that screen most lie at about 29 meV.", "Electrons, at X: the conductivity mass is 0.84, and α uses ⟨√m⟩² = 0.88. Summed over the polar modes, α is 0.48, and with a mean phonon of 28 meV the length √(ħ/2mω) is 12.5 Å. The polaron is bound by 13.5 meV, and its mass is 0.92.", "Holes, at L: the conductivity mass is 1.1, and α uses ⟨√m⟩² = 1.0, over 2 bands. Summed over the polar modes, α is 0.52, and with a mean phonon of 28 meV the length √(ħ/2mω) is 11.7 Å. The polaron is bound by 14.4 meV, and its mass is 1.2. By direction and band, the masses run from about 0.42 to 2.0 or more, so one mass stands for them only roughly.", "With so narrow a calculated gap, ε∞ and a light band's mass can be far off, and the polarons' values with them."]}, "run_times": {"this_property": ["r²SCAN DFPT Γ-point phonons, permittivity and Born charges with their ground state (4 atoms, 7×7×7 k-mesh, further k-points of its own for the field's response): 13 s on 4 vCPUs (Intel Xeon).", "r²SCAN single point with band energies, 2 runs (4 atoms, 7×7×7 k-mesh): 4 s (bands at 56 k-points) and 4 s (bands at 35 k-points) on 4 vCPUs (Intel Xeon).", "Together these used 84 vCPU-seconds."]}}